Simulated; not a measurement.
{"formula": "SrHfZrIr2", "space_group": "I-4m2", "property": "Bader charges", "method": {"name": "r²SCAN, with Bader's analysis of the density", "program": "our DFT code", "known_error": "In our tests on over 100 crystals, our DFT code's and VASP's mean charges of an element differed by 0.01 e in the median, and by about 0.3 e at most, in perchlorates, where our DFT code's match a calculation with all the electrons."}, "notes": ["A Bader charge is not an oxidation state: in a salt it's usually smaller, and in an alloy it also counts how the atoms share the space.", "Our own script averages the atoms' charges, and gives any maximum of the density on a bond between two like atoms of a non-metal or metalloid to those atoms.", "Electrons between the atoms, as in an electride, count as an atom's unless the density has a maximum there.", "The values leave out spin–orbit coupling."], "values": {"mean_charges_e": {"Sr": 1.35, "Hf": 1.44, "Zr": 1.47, "Ir": -2.13}, "mean_basin_volumes_Å3": {"Sr": 18.9, "Hf": 16.2, "Zr": 15.6, "Ir": 31.9}}, "structure": {"cell": {"a": 4.52, "c": 11.202}, "sites": [["Sr", "2a", 0, 0, 0], ["Hf", "2c", 0, 0.5, 0.25], ["Zr", "2d", 0, 0.5, 0.75], ["Ir", "4e", 0, 0, 0.3815]], "relaxed_in": "r²SCAN", "starting_structure": "a calculated one from the Alexandria database"}, "ground_state": {"method": "r²SCAN", "program": "our DFT code", "energy_above_hull_meV_per_atom": 57, "magnetic_order": "none"}, "run_times": {"this_property": ["Our DFT code, r²SCAN single point with Bader charges (5 atoms, 864 k-points): 23 s on 4 vCPUs (AMD EPYC)."]}}